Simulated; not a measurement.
{"formula": "WFe4Pt", "space_group": "F-43m", "property": "magnetic ground state among collinear orders", "method": {"name": "r²SCAN", "program": "dft", "known_error": "On metals of V to Ni other than oxides and halides in our tests, it told rightly whether a magnet has a net moment or is an antiferromagnet in 82 of 96, made strong magnets' net moments 14% too large on average, and gave moments to 13 of 22 that have no magnetic order. Its competing phases and elements may have used any of our builds. Put on one zero, their energies agreed within 0.13 meV per atom in nine of ten, but about one magnetic run in fifty ended in another state."}, "notes": ["The moments are spins alone, and a site's is that within a sphere whose radius is about 0.4 of its atom's shortest bond.", "The values with spin–orbit coupling rest on a further run, with no atom moved and the spins started along c. All the others leave it out.", "Moments that are too large can reverse the polarisation's sign, as they do in iron.", "r²SCAN puts the magnetic metals Cr, Fe and Co too low in energy beside many of their compounds, so one that has been made can seem unstable, most of all where that element is among its competing phases.", "In our tests r²SCAN made most magnetic metals' net moments too large, a few by over half. A weak moment can be several times too large, and even a large one may not be real.", "The magnetic orders were compared without spin–orbit coupling, which is strong on W, and can change which is lowest."], "caution": "Some of these results are doubtful; see the notes after them.", "structure": {"cell": {"a": 6.724}, "sites": [["W", "4a", 0, 0, 0], ["Fe", "16e", 0.6258, 0.6258, 0.6258], ["Pt", "4c", 0.25, 0.25, 0.25]], "relaxed_in": "r²SCAN", "starting_structure": "a calculated one from the Alexandria database"}, "values": {"magnetic_order": "ferrimagnetic", "kind_of_order_is_decided_in_this_method": true, "net_moment_μB_per_formula_unit": 8.66, "magnetisation_T": 1.33, "site_moments_μB": {"W": -1.02, "Fe": 2.54, "Pt": 0.13}, "spin_polarisation_at_fermi_level_percent": -24, "with_spin_orbit": {"sizes_of_spin_moments_μB": {"W": 0.98, "Fe": 2.55}, "net_spin_moment_μB_per_formula_unit": 8.79}, "without_it_on_the_same_k_points": {"sizes_of_spin_moments_μB": {"W": 1.04, "Fe": 2.53}, "net_spin_moment_μB_per_formula_unit": 8.66}, "list_of_orders": [{"order": "the ground state's order (spins opposed in none of the Fe–Fe pairs at 2.36 Å, none at 2.39 Å and all of the Fe–W pairs at 2.79 Å)", "energy_meV_per_magnetic_atom": 0}, {"order": "spins opposed in none of the Fe–Fe pairs at 2.36 Å, half at 2.39 Å and 3/4 of the Fe–W pairs at 2.79 Å (0.6 μB on W)", "energy_meV_per_magnetic_atom": 152}, {"order": "spins opposed in half of the Fe–Fe pairs at 2.36 Å and none at 2.39 Å (no moment on W)", "energy_meV_per_magnetic_atom": 182}]}, "ground_state": {"method": "r²SCAN", "program": "dft", "energy_above_hull_meV_per_atom": 148}, "notes_on_the_results": {"notes": ["By their coarse meshes of k-points, the list's energies can be several meV off.", "The polarisation is averaged over about 0.1 eV, and is negative since it favours the minority spin.", "This is the lowest state found from 12 collinear starts. The list's distances and energies, per Fe, are from rougher runs with fewer k-points, on the structure relaxed from parallel spins. Some spins of a parallel start turned over by themselves, so there is no relaxed parallel state to compare with. The list leaves out further states, from +204 up."]}}